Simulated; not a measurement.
{"material": "GaN with Gd on 33.3% of the cation sites, as a (0001) film at -1% biaxial strain", "wanted": "its permittivity, stiffness and piezoelectric constants", "series": ["GaN with 16 X on cation sites, in a cell of 48 formula units, as a film at -1% strain: the element X changes", "GaN with n Gd on cation sites, in a cell of 48 formula units, as a film at -1% strain: the number n changes", "GaN with 16 Gd on cation sites, in a cell of 48 formula units, as a film: the strain changes"], "method": "Plane-wave PAW DFT in our DFT code, at 0 K, in a neutral periodic cell of 48 formula units, Ga32Gd16N48, with a smooth cutoff centred at 570 eV (510 in HSE06). Structures were searched with the learned potential PET-MAD, and relaxed on the forces of r²SCAN+rVV10. The cations are in one fixed quasi-random arrangement. The film is a bulk cell with no surfaces, whose plane is held at this strain from the same composition's stress-free wurtzite phase (positive is tensile). Its height is free. The 4f shell of Gd is held in the core. Values in r²SCAN, PBEsol and LDA are each relaxed again in that functional, on its own lattice. Gaps are between the last filled and the first empty level on four k-points that include Γ, after a search for lower electronic states, and HSE06's are on the r²SCAN+rVV10 structures. Optical permittivities and Born charges are by perturbation theory, on k-points that our DFT code refines. The ions' harmonic response, the stiffness and the Berry phases are by finite differences on a shifted 2×2×2 k-mesh.", "definitions": "Permittivities are relative and at fixed strain, stiffnesses are at fixed field, and piezoelectric constants are the proper ones. All are those of one domain, with no part from moving walls, hopping defects or a change of phase. Axis 3 is c, from a cation to the anion that it bonds along c, and the tensors are averaged about it. d33f = e33/C33 and e31f = e31 − e33·C13/C33 are a clamped film's, kt² = e33²/(e33² + ε₀·ε33·C33), and the sound speed is the longitudinal one at open circuit. Stiffnesses are the slopes of the stress in the strained state, and C13 is that of σ3. The effective polar frequency is that at which one vibration with all the Born charges' strength would give the ions' part of the permittivity. The shifts are means along axis 3, for a field or a strain along it, and linearity is tested only there. Coordinations are Hoppe's effective ones.", "known_errors": ["Mean errors of r²SCAN+rVV10 against measurements at room temperature, with marks that were set beforehand: undoped wurtzites' stiffness, 5% on 15 values (mark 10%); undoped wurtzites' piezoelectric constants, 17% on 6 values (mark 20%); undoped wurtzites' static permittivity, 8% on 5 values (mark 15%); d33 in wurtzite alloys other than AlScN, 57% on 4 values (mark 30%), which misses; their gain in d33, 37% on 6 changes with doping (mark 50%); wurtzites' optical permittivity, 12% on 11 values (mark 10%) and 37% on 5 changes with doping (mark 50%), which misses.", "For GaN alone, the sizes were off by these amounts: static permittivity +0 to +1% (2 values); stiffness −2 to +5% (5 values); optical permittivity +1% (1 value).", "Most alloys' measured values are films' or resonators', and laboratories differ by up to about half, so that error may not all be the method's. Strained films, GaN's piezoelectric constants and hosts other than AlN, GaN and ZnO weren't checked against measurements.", "Against denser k-meshes, in three alloys, the semilocal permittivities, stiffnesses and e33 moved by 0.2% at most, and the shears' e by under 2%.", "In 8 polar cells VASP, along our DFT code's patterns of shifts, differed on average by 12.6% in the ions' part of ε33, 1.2% in e33 and 0.3% in C33.", "In 12 nitride alloys, the standard deviation between two or three quasi-random arrangements was 0 to 8% in e33, 1 to 12% in d33f and 0 to 5% in ε33."], "phases": {"wurtzite": {"static_permittivity_33": {"r²SCAN+rVV10": 14.3, "r²SCAN": 14.43, "PBEsol": 15.03, "LDA": 14.59}, "static_permittivity_11": {"r²SCAN+rVV10": 11.9, "r²SCAN": 11.91, "PBEsol": 12.43, "LDA": 12.18}, "optical_permittivity_33": {"r²SCAN+rVV10": 6.29, "r²SCAN": 6.26, "PBEsol": 6.89, "LDA": 6.78}, "optical_permittivity_11": {"r²SCAN+rVV10": 6.24, "r²SCAN": 6.21, "PBEsol": 6.81, "LDA": 6.73}, "e33_C_per_m2": {"r²SCAN+rVV10": 1.32, "r²SCAN": 1.25, "PBEsol": 1.33, "LDA": 1.39}, "e31_C_per_m2": {"r²SCAN+rVV10": -0.73, "r²SCAN": -0.68, "PBEsol": -0.68, "LDA": -0.74}, "e15_C_per_m2": {"r²SCAN+rVV10": -0.48, "r²SCAN": -0.44, "PBEsol": -0.44, "LDA": -0.47}, "d33f_pm_per_V": {"r²SCAN+rVV10": 5.57, "r²SCAN": 5.33, "PBEsol": 5.98, "LDA": 5.89}, "e31f_C_per_m2": {"r²SCAN+rVV10": -1.4, "r²SCAN": -1.3, "PBEsol": -1.38, "LDA": -1.48}, "thickness_coupling_kt2_percent": {"r²SCAN+rVV10": 5.5, "r²SCAN": 4.9, "PBEsol": 5.7, "LDA": 6.0}, "C33_GPa": {"r²SCAN+rVV10": 236, "r²SCAN": 234, "PBEsol": 223, "LDA": 237}, "C11_GPa": {"r²SCAN+rVV10": 226, "r²SCAN": 227, "PBEsol": 219, "LDA": 229}, "C12_GPa": {"r²SCAN+rVV10": 125, "r²SCAN": 122, "PBEsol": 120, "LDA": 128}, "C13_GPa": {"r²SCAN+rVV10": 121, "r²SCAN": 117, "PBEsol": 116, "LDA": 126}, "C44_GPa": {"r²SCAN+rVV10": 50, "r²SCAN": 51, "PBEsol": 49, "LDA": 50}, "sound_speed_along_c_km_per_s": {"r²SCAN+rVV10": 5.95, "r²SCAN": 5.93, "PBEsol": 5.79, "LDA": 5.89}, "gap_eV": {"r²SCAN+rVV10": 2.12, "r²SCAN": 2.13, "PBEsol": 1.7, "LDA": 1.85, "HSE06": 2.93}, "lattice_constants_A": {"r²SCAN+rVV10": [3.37, 5.41], "r²SCAN": [3.379, 5.425], "PBEsol": [3.371, 5.403], "LDA": [3.339, 5.355]}, "what_explains_them_in_r²SCAN+rVV10": {"c_over_a": 1.605, "mean_u": 0.3825, "least_and_most_buckling_of_a_column_A": [0.36, 0.81], "volume_per_cation_site_A3": 26.61, "density_g_per_cm3": 7.046, "by_element": {"Ga": {"coordination": 3.9, "bond_A": 1.968, "bader_charge_e": 1.61, "born_charge_11_33_e": [2.72, 2.8], "shift_against_N_pm_per_MV_per_cm": 0.3, "shift_against_N_pm_per_percent_of_strain": 0.59}, "Gd": {"coordination": 4.0, "bond_A": 2.255, "bader_charge_e": 1.87, "born_charge_11_33_e": [3.23, 3.42], "shift_against_N_pm_per_MV_per_cm": 0.53, "shift_against_N_pm_per_percent_of_strain": 2.36}, "N": {"coordination": 3.5, "bond_A": 2.015, "bader_charge_e": -1.7, "born_charge_11_33_e": [-2.89, -3.01]}}, "mean_stress_in_the_plane_GPa": -2.3, "effective_polar_frequency_11_33_per_cm": [475, 416], "ions'_part_of_the_permittivity_33": {"linear": 8.01, "between fields of ±1 MV/cm": 8.01}, "with_the_ions_clamped": {"e33_C_per_m2": -0.93, "C33_GPa": 343}, "ions'_part_of_e33_C_per_m2": {"linear": 2.24, "between strains of ±0.5%": 2.24}}}}, "changes": {"from": "GaN with Gd on 33.3% of the cation sites, as a (0001) film at 0% biaxial strain", "the wurtzite phase's static permittivity along c": {"r²SCAN+rVV10": -0.7, "r²SCAN": -0.72, "PBEsol": -0.76, "LDA": -0.71, "methods_agree_on_the_sign": "yes"}, "the wurtzite phase's e33, in C/m²": {"r²SCAN+rVV10": -0.27, "r²SCAN": -0.27, "PBEsol": -0.29, "LDA": -0.3, "methods_agree_on_the_sign": "yes"}, "the wurtzite phase's d33 with its plane clamped, in pm/V": {"r²SCAN+rVV10": -1.51, "r²SCAN": -1.5, "PBEsol": -1.74, "LDA": -1.67, "methods_agree_on_the_sign": "yes"}, "the wurtzite phase's thickness coupling kt², in %": {"r²SCAN+rVV10": -2.3, "r²SCAN": -2.3, "PBEsol": -2.5, "LDA": -2.6, "methods_agree_on_the_sign": "yes"}, "the wurtzite phase's C33, in GPa": {"r²SCAN+rVV10": 12, "r²SCAN": 12, "PBEsol": 13, "LDA": 13, "methods_agree_on_the_sign": "yes"}}, "r²SCAN+rVV10_structure_of_the_wurtzite_phase": {"cell_A": [[10.111, 0.0, 0.0], [0.0, 11.675, 0.0], [0.0, 0.0, 10.821]], "fractional_positions": {"Ga": "0.9988 0.0159 0.9937; 0.1685 0.2410 0.9983; 0.9979 0.1566 0.2455; 0.9930 0.0124 0.5025; 0.1466 0.2572 0.5014; 0.9920 0.1715 0.7486; 0.1619 0.4128 0.7511; 0.9915 0.6723 0.2662; 0.1561 0.9293 0.2631; 0.9874 0.4953 0.5158; 0.9908 0.6699 0.7434; 0.1561 0.9200 0.7498; 0.3335 0.1698 0.2640; 0.5099 0.4053 0.2592; 0.5175 0.2494 0.4934; 0.3335 0.4942 0.0119; 0.4989 0.7451 0.9936; 0.5203 0.9222 0.2601; 0.5180 0.7496 0.5057; 0.5091 0.9090 0.7400; 0.8300 0.2448 0.9894; 0.6763 0.1580 0.2629; 0.6818 0.9951 0.5012; 0.8334 0.2482 0.5059; 0.6760 0.1608 0.7382; 0.8301 0.4122 0.7450; 0.6513 0.4990 0.9945; 0.8446 0.9214 0.2601; 0.6827 0.5022 0.5075; 0.8304 0.7515 0.5100; 0.6734 0.6692 0.7417; 0.8421 0.9244 0.7416", "Gd": "0.1542 0.4046 0.2401; 0.9889 0.4899 0.9759; 0.1352 0.7609 0.0178; 0.1567 0.7569 0.4906; 0.3348 0.9918 0.0154; 0.5076 0.2572 0.0149; 0.3474 0.0052 0.4795; 0.3251 0.1606 0.7380; 0.5125 0.4140 0.7437; 0.3466 0.6736 0.2340; 0.3355 0.4898 0.4878; 0.3342 0.6731 0.7638; 0.6707 0.0005 0.9974; 0.8268 0.4085 0.2540; 0.8143 0.7566 0.9871; 0.6759 0.6714 0.2548", "N": "0.0002 0.0006 0.1832; 0.1669 0.2184 0.1803; 0.9912 0.1704 0.4330; 0.1342 0.4142 0.4452; 0.0001 0.0110 0.6848; 0.1388 0.2591 0.6823; 0.9996 0.1768 0.9336; 0.1857 0.4018 0.9433; 0.9887 0.5255 0.1814; 0.1519 0.7635 0.2344; 0.9722 0.6519 0.4470; 0.1457 0.9420 0.4376; 0.9966 0.4994 0.7048; 0.1460 0.7589 0.7040; 0.9839 0.6665 0.9187; 0.1494 0.9349 0.9300; 0.3422 0.0009 0.2354; 0.5080 0.2389 0.2239; 0.3283 0.2021 0.4461; 0.5362 0.4095 0.4409; 0.3328 0.9718 0.6905; 0.5191 0.2322 0.6722; 0.3295 0.1678 0.9446; 0.4885 0.4317 0.9453; 0.3493 0.4785 0.2017; 0.5193 0.7808 0.1679; 0.3569 0.6782 0.4464; 0.5372 0.9033 0.4370; 0.3162 0.4923 0.6936; 0.5222 0.7524 0.6823; 0.3266 0.6621 0.9854; 0.5025 0.8944 0.9176; 0.6798 0.0017 0.2097; 0.8347 0.2277 0.1749; 0.6774 0.1598 0.4440; 0.8338 0.4104 0.4630; 0.6739 0.9974 0.6857; 0.8330 0.2489 0.6871; 0.6769 0.1722 0.9169; 0.7968 0.4023 0.9282; 0.6483 0.4921 0.1753; 0.8555 0.7675 0.1941; 0.6755 0.6640 0.4598; 0.8432 0.9156 0.4456; 0.6920 0.5128 0.6844; 0.8338 0.7584 0.6935; 0.6393 0.6517 0.9230; 0.8543 0.9340 0.9199"}}, "run_times": ["one phase's search with PET-MAD, and its r²SCAN+rVV10 relaxations in our DFT code, 2 runs (96 atoms): 214 to 396 s each on 4 vCPUs (AMD EPYC).", "one phase's r²SCAN+rVV10 relaxations in our DFT code as a clamped film, with starts and steps from PET-MAD (96 atoms): 165 s on 8 vCPUs (Intel Xeon).", "r²SCAN+rVV10 relaxations and responses to fields and strains, for 1 phase, in our DFT code (96 atoms): 6,796 s on 16 vCPUs (Intel Xeon).", "the phases relaxed again in r²SCAN, in our DFT code, with steps from PET-MAD (96 atoms): 155 s on 8 vCPUs (Intel Xeon).", "r²SCAN relaxations and responses to fields and strains, for 1 phase, in our DFT code (96 atoms): 6,983 s on 16 vCPUs (Intel Xeon Platinum 8488C).", "the phases relaxed again in PBEsol, in our DFT code, with steps from PET-MAD (96 atoms): 82 s on 8 vCPUs (Intel Xeon).", "PBEsol relaxations and responses to fields and strains, for 1 phase, in our DFT code (96 atoms): 5,353 s on 16 vCPUs (Intel Xeon 6975P-C).", "the phases relaxed again in LDA, in our DFT code, with steps from PET-MAD (96 atoms): 80 s on 8 vCPUs (Intel Xeon).", "LDA relaxations and responses to fields and strains, for 1 phase, in our DFT code (96 atoms): 2,517 s on 16 vCPUs (AMD EPYC).", "HSE06 single points in our DFT code, with a search for lower electronic states (96 atoms): 432 s on 16 vCPUs (Intel Xeon)."]}